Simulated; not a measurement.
{"series": "Films of V (bcc) with diffuse faces", "what_changes": "the face and the current's direction", "about": "These values are gathered from the members' own records, and the series may have further members that aren't given here. A pair of members is compared in the methods that have both. The methods disagree on it if two put it in opposite orders, each by more than any stated margin, and it's otherwise too close to tell if one is within that margin. Signs are counted likewise. A percentage is null where the mean size is within the margin. Agreement between methods doesn't show that they're right.", "quantities": [{"quantity": "the resistivity at 10 nm and 295 K, in µΩ cm", "methods_and_checks": ["Plane-wave PAW DFT, on perfect crystals, each at its functional's own 0 K lattice. Each film or square line is a flawless single crystal at 295 K, with the bulk's bands, and with walls that are assumed to scatter every electron diffusely. Grain boundaries, liners, surface states and confinement are left out, so the narrowest widths only show that model's limit. It's solved in the relaxation-time approximation, in which each state takes the transport time of the nearest patch of the Fermi surface in the bulk's full Boltzmann solution for scattering by phonons. A mean is over 192 evenly spread orientations, as for long grains in series. This model passed its lab check on elemental metals' films. With diffuse faces the main method differed from 16 measured rises in resistivity of thin single-crystal films, of 6 elemental metals and nearly all from one laboratory, by 39% on average (12 too low), where our limit for passing is 50%, and gave about half of the one magnet's. It differed from 12 less certain values by a factor of 1.5 on average. An earlier study of this model missed a stricter limit on more films. Lines are unchecked. No compound has a firm check. The indices count a conventional cell whose a, b and c are 2.98, 2.98 and 2.98 Å. By 295 K its mean free path is as short as 1.2 nm, or a few atomic spacings, where the Boltzmann equation is unreliable."], "members": [{"member": "(001), with the current along [100]", "r²SCAN": 31.3, "PBEsol": 24.8, "RPBE": 27.5}, {"member": "(001), with the current at right angles to [100]", "r²SCAN": 31.3, "PBEsol": 24.8, "RPBE": 27.5}, {"member": "(110), with the current along [1-11]", "r²SCAN": 30.9, "PBEsol": 24.4, "RPBE": 27.1}, {"member": "(110), with the current at right angles to [1-11]", "r²SCAN": 31.1, "PBEsol": 24.6, "RPBE": 27.3}, {"member": "(111), with the current along [10-1]", "r²SCAN": 30.9, "PBEsol": 24.4, "RPBE": 27.2}, {"member": "(111), with the current at right angles to [10-1]", "r²SCAN": 30.9, "PBEsol": 24.4, "RPBE": 27.2}], "agreement": {"margin": 0.3, "all methods": {"on_each_member's_sign": {"agree": 6, "disagree": 0}, "on_each_pair's_order": {"agree": 2, "disagree": 0, "too_close_to_tell": 13}}, "PBEsol against r²SCAN": {"on_each_member's_sign": {"agree": 6, "disagree": 0}, "on_each_pair's_order": {"agree": 6, "disagree": 0, "too_close_to_tell": 9}, "mean_difference": -6.5, "mean_absolute_difference_as_percent_of_the_mean_size": 20.9, "mean_absolute_difference_in_changes_between_members_as_percent_of_their_mean_size": null}, "RPBE against r²SCAN": {"on_each_member's_sign": {"agree": 6, "disagree": 0}, "on_each_pair's_order": {"agree": 2, "disagree": 0, "too_close_to_tell": 13}, "mean_difference": -3.77, "mean_absolute_difference_as_percent_of_the_mean_size": 12.1, "mean_absolute_difference_in_changes_between_members_as_percent_of_their_mean_size": null}}}]}